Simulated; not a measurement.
{"formula": "KBa4Sb3O", "space_group": "I4/mcm", "property": "Mössbauer parameters", "of": {"nucleus": "121Sb"}, "method": {"name": "r²SCAN+rVV10", "program": "dft", "known_error": "In our tests its isomer shifts missed 16 measured ones by 0.5 mm/s on average, and its quadrupole couplings missed 83 measured ones of various elements, three of them Sb's, by 10% in the median."}, "notes": ["The parameters are for atoms at rest. Velocities are for the γ ray of 37.13 keV. The coupling is eQVzz, for the ground level's tabulated quadrupole moment Q of −543 mb (Stone, IAEA, INDC(NDS)-0833, 2021). A site's number counts its element's sites in the structure's order.", "The isomer shift is against InSb, from the density at the nucleus by a straight line that is fitted to the measured shifts of 16 sites. In our tests that line put InSb itself at +0.47 mm/s, and not at zero. How well it ranks similar crystals hasn't been tested.", "Spin–orbit coupling is left out, which can move the gradients at and beside Sb. In our tests it moved some heavy elements' by next to nothing, and Bi's in Bi₂Se₃ by over half.", "The remaining notes are on the crystal's structure and ground state.", "The gap in r²SCAN+rVV10 is typically 20 to 30% too narrow, by our tests."], "values": {"sites": {"Sb1": {"isomer_shift_mm_per_s": 1.3, "quadrupole_coupling_mm_per_s": -1.81, "Vzz_1e21_V_per_m2": 4.12, "asymmetry": 0, "Vzz_axis": "along c"}, "Sb2": {"isomer_shift_mm_per_s": 0.58, "quadrupole_coupling_mm_per_s": -20.57, "Vzz_1e21_V_per_m2": 46.9, "asymmetry": 0.05, "Vzz_axis": "at right angles to c (towards a neighbouring Sb)"}}, "mean_isomer_shift_mm_per_s": 0.82}, "structure": {"cell": {"a": 8.839, "c": 16.552}, "sites": [["K", "4c", 0, 0, 0], ["Ba", "16l", 0.159, 0.659, 0.1546], ["Sb", "4a", 0, 0, 0.25], ["Sb", "8h", 0.3843, 0.8843, 0], ["O", "4b", 0, 0.5, 0.25]], "relaxed_in": "r²SCAN+rVV10", "starting_structure": "a calculated one from the Materials Project"}, "ground_state": {"method": "r²SCAN+rVV10", "program": "dft", "energy_above_hull_meV_per_atom": 0, "magnetic_order": "none"}, "notes_on_the_results": {"notes": ["By Löwdin's projections, Sb1's valence shell holds 1.55 s and 4.08 p electrons, of which the p orbital along the axis of Vzz holds 1.39 electrons, and the two across it 1.35 each on average; Sb2's valence shell holds 1.58 s and 3.87 p electrons, of which the p orbital along the axis of Vzz holds 0.94 electrons, and the two across it 1.47 each on average. These counts move charge from anions to cations, so they compare only between sites with like neighbours, and to about 0.03 electron. In our tests such counts followed large changes of a gradient, but not always those of about 10%. In a few test crystals an s electron was worth about −19 mm/s of shift, and a p electron +1."]}, "run_times": {"this_property": ["r²SCAN+rVV10 single point with electric field gradients (18 atoms, 75 k-points): 36 s on 4 vCPUs (AMD EPYC).", "r²SCAN+rVV10 single point (18 atoms, 75 k-points): 43 s on 4 vCPUs (AMD EPYC).", "Together these used 5.3 vCPU-minutes."]}}